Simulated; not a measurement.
{"formula": "La2ZnTi3O10", "space_group": "I-4m2", "property": "Raman spectrum", "method": {"name": "harmonic modes at Γ, from force constants, Born charges and Raman tensors by perturbation theory in r²SCAN, with Placzek's formula for a powder's areas at 532 nm and 300 K, off resonance", "program": "The DFT code, with our own scripts for the modes, their symmetries and their areas", "known_error": "In our tests on 40 insulators, half of 110 measured Raman lines were met within 1.4%, and nine in ten within 7%; the line of largest area was the one that is measured strongest in 8 of 10 crystals (whose spectra we took from memory), and no efficiency was set against a measured one."}, "notes": ["Strongest means of largest area. Widths aren't calculated, and a narrow line may stand taller.", "Only a few kinds of bond are examined in naming a mode's motion, so it may also stretch others.", "Polar modes are given at their transverse frequencies, with only the Raman area that is scattered within about 15 cm⁻¹ of those. Their longitudinal and oblique waves scatter at other frequencies, and are left out of the lines, the total and the shares.", "Stability away from Γ wasn't calculated.", "The remaining notes are on the crystal's structure and ground state.", "The gap in r²SCAN is typically 20 to 30% too narrow, by our tests."], "caution": "Some of these results are doubtful; see the notes after them.", "values": {"lines_allowed_by_symmetry": 30, "strongest_line_cm-1": 260, "strongest_line_percent_of_area": 19, "strongest_line_efficiency_1e-9_per_cm_per_sr": 410, "total_efficiency_1e-9_per_cm_per_sr": 2200, "lines": [{"frequency_cm-1": 63, "symmetry": "E", "area_percent_of_strongest": 49, "kinetic_energy_and_motion": "La 70%"}, {"frequency_cm-1": 77, "symmetry": "E", "area_percent_of_strongest": "<1", "kinetic_energy_and_motion": "O 53%, La 36%"}, {"frequency_cm-1": 95, "symmetry": "E", "area_percent_of_strongest": "<1", "kinetic_energy_and_motion": "Zn 48%, O 33%"}, {"frequency_cm-1": 111, "symmetry": "B2", "area_percent_of_strongest": "<1", "kinetic_energy_and_motion": "Zn 62%, O 25%"}, {"frequency_cm-1": 114, "symmetry": "A1", "area_percent_of_strongest": 8, "kinetic_energy_and_motion": "La 63%, O 20%, Ti 17%"}, {"frequency_cm-1": 144, "symmetry": "E", "area_percent_of_strongest": 29, "kinetic_energy_and_motion": "Ti 59%, O 22%, La 17%"}, {"frequency_cm-1": 170, "symmetry": "E", "area_percent_of_strongest": 25, "kinetic_energy_and_motion": "Ti 64%, O 19%"}, {"frequency_cm-1": 182, "symmetry": "B2", "area_percent_of_strongest": "<1", "kinetic_energy_and_motion": "La 51%, O 24%, Ti 19%"}, {"frequency_cm-1": 188, "symmetry": "E", "area_percent_of_strongest": "<1", "kinetic_energy_and_motion": "Ti 61%, O 27%"}, {"frequency_cm-1": 209, "symmetry": "A1", "area_percent_of_strongest": "<1", "kinetic_energy_and_motion": "O 99%"}, {"frequency_cm-1": 222, "symmetry": "A1", "area_percent_of_strongest": "<1", "kinetic_energy_and_motion": "Ti 46%, La 32%, O 22%"}, {"frequency_cm-1": 223, "symmetry": "B2", "area_percent_of_strongest": 1, "kinetic_energy_and_motion": "Ti 46%, O 38%"}, {"frequency_cm-1": 224, "symmetry": "E", "area_percent_of_strongest": 10, "kinetic_energy_and_motion": "O 74%, Ti 26%"}, {"frequency_cm-1": 245, "symmetry": "E", "area_percent_of_strongest": 49, "kinetic_energy_and_motion": "O 84%"}, {"frequency_cm-1": 260, "symmetry": "E", "area_percent_of_strongest": 100, "kinetic_energy_and_motion": "O 77%, Ti 20%"}, {"frequency_cm-1": 278, "symmetry": "E", "area_percent_of_strongest": 4, "kinetic_energy_and_motion": "O 89%"}, {"frequency_cm-1": 301, "symmetry": "B2", "area_percent_of_strongest": 49, "kinetic_energy_and_motion": "O 94%"}, {"frequency_cm-1": 304, "symmetry": "A1", "area_percent_of_strongest": 2, "kinetic_energy_and_motion": "O 99%"}, {"frequency_cm-1": 308, "symmetry": "E", "area_percent_of_strongest": 19, "kinetic_energy_and_motion": "O 99%"}, {"frequency_cm-1": 397, "symmetry": "B2", "area_percent_of_strongest": 3, "kinetic_energy_and_motion": "Ti 49%, O 45%"}, {"frequency_cm-1": 408, "symmetry": "E", "area_percent_of_strongest": 25, "kinetic_energy_and_motion": "O 93%"}, {"frequency_cm-1": 472, "symmetry": "B2", "area_percent_of_strongest": "<1", "kinetic_energy_and_motion": "O 85%"}, {"frequency_cm-1": 508, "symmetry": "A1", "area_percent_of_strongest": 8, "kinetic_energy_and_motion": "O 88%"}, {"frequency_cm-1": 546, "symmetry": "E", "area_percent_of_strongest": 32, "kinetic_energy_and_motion": "O 99%; stretches Ti–O"}, {"frequency_cm-1": 559, "symmetry": "E", "area_percent_of_strongest": 28, "kinetic_energy_and_motion": "O 99%; stretches Ti–O"}, {"frequency_cm-1": 570, "symmetry": "B2", "area_percent_of_strongest": 2, "kinetic_energy_and_motion": "O 88%; stretches Ti–O"}, {"frequency_cm-1": 617, "symmetry": "E", "area_percent_of_strongest": "<1", "kinetic_energy_and_motion": "O 98%; stretches Ti–O"}, {"frequency_cm-1": 658, "symmetry": "A1", "area_percent_of_strongest": 21, "kinetic_energy_and_motion": "O 98%; stretches Ti–O"}, {"frequency_cm-1": 791, "symmetry": "B2", "area_percent_of_strongest": "<1", "kinetic_energy_and_motion": "O 75%, Ti 24%; stretches Ti–O"}, {"frequency_cm-1": 837, "symmetry": "A1", "area_percent_of_strongest": 59, "kinetic_energy_and_motion": "O 73%, Ti 27%; stretches Ti–O"}], "optical_modes_by_where_symmetry_allows_them": {"Raman": "7A1", "Raman and infrared": "8B2 + 15E"}, "mean_electronic_permittivity": 5.28}, "structure": {"cell": {"a": 3.822, "c": 26.933}, "sites": [["La", "4e", 0, 0, 0.4196], ["Zn", "2c", 0, 0.5, 0.25], ["Ti", "2a", 0, 0, 0], ["Ti", "4e", 0, 0, 0.1574], ["O", "4e", 0, 0, 0.0719], ["O", "4e", 0, 0, 0.2236], ["O", "4f", 0, 0.5, 0.0008], ["O", "4f", 0, 0.5, 0.1435], ["O", "4f", 0, 0.5, 0.6401]], "relaxed_in": "r²SCAN", "starting_structure": "a calculated one from the Materials Project"}, "ground_state": {"method": "r²SCAN", "program": "dft", "energy_above_hull_meV_per_atom": 45, "magnetic_order": "none"}, "notes_on_the_results": {"notes": ["For the three strongest lines, the sites with at least 15% of the kinetic energy are: O2 (49%) and Ti2 (20%) in the E line at 260 cm⁻¹; O2 (71%) and Ti2 (27%) in the A1 line at 837 cm⁻¹; O2 (29%), O4 (25%) and O1 (21%) in the E line at 245 cm⁻¹. An element's sites are numbered in the structure's order.", "With a least direct gap of only 2.73 eV in r²SCAN, the Raman strengths are rough, and in our test a gap of 1.2 eV gave ZnO the wrong strongest line. They grow fast as a gap narrows, so any error in the gap shows in them, and a laser of 2.33 eV that is near the real gap, or above it, gives other strengths, by resonance."]}, "run_times": {"this_property": ["r²SCAN DFPT Γ-point phonons, permittivity and Born charges with their ground state (16 atoms, 81 k-points, further k-points of its own for the field's response): 29 s on 16 vCPUs (AMD EPYC).", "r²SCAN DFPT Γ-point phonons with their ground state (16 atoms, 288 k-points): 2.4 min on 16 vCPUs (Intel Xeon).", "r²SCAN DFPT Raman tensors and χ⁽²⁾ with their ground state (16 atoms, 49 k-points, further k-points of its own for the field's response): 1.7 min on 16 vCPUs (AMD EPYC).", "Together these used 73 vCPU-minutes."]}}